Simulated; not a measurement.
{"formula": "NaYCr2O8", "space_group": "I-4m2", "property": "effective masses", "method": {"name": "r²SCAN without spin–orbit coupling or phonons, as the bare bands' conductivity masses, averaged over each edge's carriers at 300 K", "program": "The DFT code and BoltzTraP2 26.3.1", "known_error": "We have no test on bands as narrow as its holes', whose masses depend strongly on the functional, and whose real carriers often hop as small polarons, while in our tests the electrons' masses of 12 semiconductors were 8% off HSE06's."}, "notes": ["A carrier's mass is the harmonic mean over directions.", "The distance to the next band is the least at one k-point, among the states within 0.1 eV of the edge.", "The remaining notes are on the crystal's structure and ground state.", "The gap in r²SCAN is typically 20 to 30% too narrow, by our tests."], "values": {"electron_mass_mₑ": 1.3, "electron_masses_by_direction_mₑ": {"in the ab plane": 1.3, "along c": 1.2}, "electron_density_of_states_mass_mₑ": 1.2, "effective_density_of_conduction_states_at_300_K_per_cm3": 3.4e+19, "conduction_bottom_at": "Γ", "distance_to_the_next_conduction_band_eV": 0.39, "hole_mass_mₑ": 5.0, "hole_masses_by_direction_mₑ": {"in the ab plane": 4.0, "along c": 9.9}, "hole_density_of_states_mass_mₑ": 6.3, "effective_density_of_valence_states_at_300_K_per_cm3": 3.9e+20, "valence_top_at": "Γ", "distance_to_the_next_valence_band_eV": 0.07}, "structure": {"cell": {"a": 7.151, "c": 6.178}, "sites": [["Na", "2a", 0, 0, 0], ["Y", "2c", 0, 0.5, 0.25], ["Cr", "2b", 0, 0, 0.5], ["Cr", "2d", 0, 0.5, 0.75], ["O", "8i", 0.1859, 0, 0.655], ["O", "8i", 0.322, 0, 0.0827]], "relaxed_in": "r²SCAN", "starting_structure": "a calculated one from the Alexandria database"}, "ground_state": {"method": "r²SCAN", "program": "dft", "energy_above_hull_meV_per_atom": 0, "magnetic_order": "none"}, "run_times": {"this_property": ["r²SCAN single point with band energies, 2 runs (12 atoms, 4×4×4 k-mesh): 10 s (bands at 32 k-points) and 12 s (bands at 40 k-points) on 4 vCPUs.", "r²SCAN single point with band energies, 3 runs (12 atoms, 4×4×4 k-mesh): from 10 s (bands at 191 k-points) to 11 s (bands at 320 k-points) on 16 vCPUs (AMD EPYC), summing to 32 s.", "BoltzTraP2, band interpolation and Boltzmann transport (12 atoms, 6 bands, 239 irreducible k-points): 8 s on 4 vCPUs (AMD EPYC).", "Together these used 11 vCPU-minutes."]}}